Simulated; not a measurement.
{"formula": "CrRu5Ir6", "space_group": "Cmmm", "property": "plasma frequency and Fermi velocity", "method": {"name": "r²SCAN", "program": "The DFT code and BoltzTraP2 26.3.1", "known_error": "In our tests on 28 metals, its plasma frequencies missed the measured ones by 13% in the median and were mostly too high, most of all in the magnets Fe and FeSn, at 1.7 and 2.6 times the measured."}, "notes": ["BoltzTraP2 interpolated the bands from 12032 irreducible k-points. The sums over the Fermi surface are at 300 K, without spin–orbit coupling. The plasma frequency is Drude's, unscreened. All electrons are taken to have one mean free path λ, which isn't calculated. Correlations that make electrons heavier are left out.", "These are the figures of the magnetic order that is given, and can change much with that order.", "The remaining notes are on the crystal's structure and ground state.", "r²SCAN puts the magnetic metals Cr, Fe and Co too low in energy beside many of their compounds, so one that has been made can seem unstable, most of all where that element is among its competing phases.", "r²SCAN can give a metal moments that are too large, or that the real one lacks, and can choose the wrong order."], "values": {"plasma_frequency_eV": 4.69, "rms_fermi_velocity_1e5_m_per_s": 3.68, "resistivity_times_mean_free_path_1e-16_ohm_m2": 9.21, "lowest_plasma_frequency_eV": 4.39, "highest_plasma_frequency_eV": 4.97, "resistivity_times_mean_free_path_along_best_axis_1e-16_ohm_m2": 8.52, "resistivity_times_mean_free_path_along_worst_axis_1e-16_ohm_m2": 9.92}, "structure": {"cell": {"a": 3.808, "b": 11.435, "c": 7.614}, "sites": [["Cr", "2a", 0, 0, 0], ["Ru", "2d", 0, 0, 0.5], ["Ru", "4i", 0, 0.3308, 0], ["Ru", "4j", 0, 0.3336, 0.5], ["Ir", "4l", 0, 0.5, 0.251], ["Ir", "8n", 0, 0.1661, 0.249]], "relaxed_in": "r²SCAN", "starting_structure": "a calculated one from the Alexandria database"}, "ground_state": {"method": "r²SCAN", "program": "dft", "energy_above_hull_meV_per_atom": 56, "magnetic_order": "antiferromagnetic"}, "notes_on_the_results": {"notes": ["The plasma frequency is 4.97 eV along a, 4.70 along c and 4.39 along b, with a root mean square of 4.69. On their own k-mesh, these sums have 0.86 states per eV and atom at the Fermi level.", "The resistivity times λ is 8.52 × 10⁻¹⁶ Ω m² along a, 9.30 along c and 9.92 along b, with a harmonic mean of 9.21."]}, "run_times": {"this_property": ["r²SCAN single point with band energies, 98 runs (24 atoms, 324 k-points, spin-polarised): from 72 s (bands at 160 k-points) to 7.6 min (bands at 251 k-points) on 16 vCPUs, summing to 5.8 h.", "BoltzTraP2, band interpolation and Boltzmann transport, 5 runs (24 atoms): from 5 s (42 bands, 44 irreducible k-points) to 40 s (42 bands, 1,961 irreducible k-points) on 4 vCPUs (AMD EPYC), summing to 67 s.", "BoltzTraP2, band interpolation and Boltzmann transport, 2 runs (24 atoms, 44 bands): 2.4 min (5,719 irreducible k-points) and 8.3 min (12,032 irreducible k-points) on 32 vCPUs (AMD EPYC).", "Together these used 98 vCPU-hours."]}}